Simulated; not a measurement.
{"title": "Selective deposition: MoCl₅ [molybdenum pentachloride] on a layer of the inhibitor IiPr [1,3-diisopropylimidazol-2-ylidene] on bare Mo(110)", "layer": {"each_molecule_binds_by": "IiPr → C₉H₁₅N₂* + ½ H₂", "molecules_in_the_full_cell": 3, "molecules_per_nm2": 2.0, "note": "The layer is taken as given here, whether or not it would form and last at a process's temperature."}, "notation": "A star marks what is bound to the surface, and an inhibitor's group is written as its formula in square brackets.", "series": [{"series": "Selective deposition: MoCl₅ [molybdenum pentachloride] on a layer of IiPr [1,3-diisopropylimidazol-2-ylidene] on each surface", "what_changes": "the surface"}, {"series": "Selective deposition: each precursor on a layer of IiPr [1,3-diisopropylimidazol-2-ylidene] on bare Mo(110)", "what_changes": "the precursor"}, {"series": "Selective deposition: MoCl₅ [molybdenum pentachloride] on a layer of each inhibitor on bare Mo(110)", "what_changes": "the inhibitor"}], "method": {"slab": "The slab was cut from the bulk crystal, with 4 atomic layers. The lowest 2 are held at the bulk's places. Its pattern was then repeated in a wider cell. Learned potentials proposed the layer's packing. For this record DFT relaxed all but the 44 held atoms of the slab's 166 (Mo₈₈C₂₇H₄₅N₆), in a periodic cell of 12.96 by 13.34 Å at 117° (1.54 nm²) that is 27.5 Å high. Those atoms and that height are the full layer's.", "dft": "Plane-wave PAW DFT, with a cutoff of 510 eV (around which the plane waves fade out), a 2×2 mesh of k-points shifted from Γ by 0.5 and 0.5 of a step, Gaussian smearing of 0.2 eV and a dipole correction. Each gas is one molecule in a box, at the same cutoff. Structures were converged on r²SCAN+rVV10's own forces, to 0.05 eV/Å, or at worst 0.1, unless a doubt says otherwise, by our optimiser, in which a learned potential only chooses the next point. Each energy is then a single point with a search for lower electronic states, magnetic ones included. The values in optB88-vdW and rev-vdW-DF2 are such single points on r²SCAN+rVV10's structures, and not those methods' own minima or saddles.", "search": "The structures were proposed by the potential PET-MAD (PET-MAD-S 1.6, learned from r²SCAN without spin), with D3(BJ) added. For binding, the whole precursor was dropped on the layer from up to 32 starts, and the lowest were briefly annealed with the layer. A reaction's own start counts as bound too, unless the potential's way in to it has a hump that would hinder it. A lower start behind such a hump is noted, or listed as a reaction if it binds by over 1.8 eV. Each search's energies count from the lowest, in DFT, of a few forms of the layer alone, among them any lower one that it had itself made. These reactions were searched, unless a note says otherwise: the sort that is fastest on the clean face and up to two others, at the roomiest places that the layer leaves, and the likeliest of a few sorts of attack on the inhibitor. For each, the precursor was lowered into the layer from up to 32 starts, held with its bonds half made, and annealed. The lowest structures were climbed to saddles, or scanned along those bonds. Where the top was low, the precursor was also drawn back out by stages, to look for a higher point on its way in. DFT then converged the best path's top and its products, but didn't follow the path between them. A saddle has a negative curvature in DFT along the reacting bonds, and may have soft unstable motions besides. Where none was reached, the top is a structure that springs held, without the springs' energy, which can lie above or below the true saddle. Where the way in has a top too, the values are for the one whose free energy at 500 K is estimated to be higher, and each rate takes whichever is higher by its own method and temperature. A second learned potential also annealed some of the best structures, and its structure is used where DFT found that clearly lower. A lower pose or path, or another reaction altogether, may exist.", "warnings": "The optimiser's points go through the program's interface for dynamics, which can warn of a trajectory's energy whenever the search jumps to an unrelated structure. A real change of electronic state at a given structure shows against its single point, and is then listed as a doubt.", "states": "All of these are r²SCAN+rVV10's, unless a key names another method. An atom's number is its place in the cell, and a bonded neighbour is any atom within about 1.3 times the sum of the covalent radii, which at a saddle can be a mere contact. Energies count from the surface before the step, with any arriving gas far away. Atoms' moments are Hirshfeld's. The dipole is the whole cell's, and is positive where its positive end is on top. The room above a site is the mean distance to the inhibitors' nearest heavy atom from points 1.5, 3 and 4.5 Å above it, each counted up to 6 Å. Positions are those of the precursor and the atoms that hold it, with the vacuum along +z.", "rates": "Rates are by transition-state theory, from each named method's energies on r²SCAN+rVV10's structures, with a value for each temperature. The spread is the range of the methods' logarithms. rev-vdW-DF2 and optB88-vdW are close kin, so their agreement shows little. Gases are ideal, with their translation, rigid rotation, symmetry number and spin. Vibrations from the clean face are r²SCAN+rVV10's harmonic ones for the same sort of state without the inhibitor, so they leave out any entropy that crowding takes. Estimated vibrations come from a rule of ours, which turns a gas's rigid motions into soft vibrations and is fitted to calculated ones, so their prefactors are only typical ones. On 919 calculated states, most of them outside that fit, it misses the free energy's thermal part by 12% on average (about 13-fold in a rate at 280 °C), and by far more with bulky ligands, so it's shifted to match a like calculated state where there is one. Every site is taken to cover 0.2 nm², to match the calculated one, to ignore its neighbours and to trap each molecule that strikes it while it's empty. Desorption follows from that by detailed balance. “At once” marks a constant over kT/h, about 10¹³ s⁻¹, where this theory fails and no spread is given. A reaction's rate is how fast an unreacted site is converted for good, if that were its only reaction. A product can fall back until its by-product leaves, or until a further step uses it up, which is assumed to take a second. Only the time that a site spends unreacted is counted, so a rate can exceed that step's. The rate includes the wait for a molecule, so it can't exceed the collisions, and methods that all reach that limit may still differ on the barrier. Tunnelling, other conformers and a weakly bound molecule's free gliding are left out, so the spread isn't the whole error. These are single steps on an ideal face, and not rates of growth."}, "known_errors": ["This method's transition states missed our check against measurements: r²SCAN+rVV10 put 18 of 19, mostly of small molecules on silicon and metals, lower against the gas than experiments do, and was off by 0.38 eV on average (76% of their mean size, or 3.7 decades in a rate at 250 °C), and rev-vdW-DF2 by 0.30 eV (59%). A second check judged r²SCAN+rVV10's mean errors by pass marks that we fixed beforehand. Its measurements are mostly of small molecules, and its desorptions mostly of weakly bound ones, near 200 K. The 55 free-energy barriers to desorption from metals were 22% off, mostly too high, which passes, but is no better than guessing one value for all (rev-vdW-DF2 was 30% off, mostly too low, and misses). Without Au and Ag r²SCAN+rVV10's error is 32%, which would miss. The 31 on bare oxides and graphite were 18% off, which passes (rev-vdW-DF2 was 29% off, and misses). The 20 prefactors of desorption were 1.5 decades off, mostly too high, which only just passes, but is no better than guessing one value for all. The 16 free-energy barriers to a first reaction on metals were 26% off, mostly too low, which misses (rev-vdW-DF2 was 26% off, mostly too low, and misses). The 14 free-energy barriers to a layer's decomposition on metals were 51% off, mostly too high, which misses, and is no better than guessing one value for all (rev-vdW-DF2 was 50% off, and misses). The worst was four times too high, in a perfect layer that left its fragments no free site, and 3 more layers gave no value. The 10 chances that a precursor reacts at a collision were 4.2 decades off, too high in 8, which misses, and is no better than guessing one value for all (rev-vdW-DF2 was 4.0 decades off, too high in 8, and misses). About half of those references are our estimates from the dose that saturates a face, whereas the calculation is for its best site. The 12 chances that H₂ or CH₄ reacts at a collision with a metal were 1.6 decades off, too high in 12, which passes (rev-vdW-DF2 was 1.0 decades off, too high in 10, and passes). The 43 full layers' densities were 27% off, which misses. On metals the outcome was right for 42 of 43 molecules that react on heating, and 18 of 27 that leave whole, which misses. Another 5 of its slowest cases hadn't ended. No rate was checked for a precursor of Mo, Ru or Hf, on a native oxide, or for any precursor on a layer.", "The layer is one packing in a small periodic cell, on an ideal slab, and a missing molecule repeats in every cell. A real layer has a range of gaps, and boundaries and dirt, and can spread aside to make room. A co-reactant can also change it, as by hydrolysing a silane's remaining ligands. So these numbers don't say whether a real film grows. No barrier in a layer has been checked against a measurement.", "Forty cases on layers were searched again, from another seed and with twice the effort. In r²SCAN+rVV10, 76 bound states moved by 0.06 eV on average (5% of the binding), and three were lower by 0.2 to 0.9 eV. 126 reactions' tops moved by 0.15 eV (13% of their mean distance from the gas's level): 12 were lower by 0.2 to 1.3 eV, and 14 higher by 0.2 to 1.0. So the fastest rate at 250 °C moved over a hundredfold on 17 of 75 faces. Both searches share their potentials and their rules for sites, and can miss the same path.", "Outside the rates, energies are electronic ones, extrapolated to no smearing, with no zero-point, thermal or entropy terms and no spin–orbit coupling. They hold for this slab and coverage, and the slab's size wasn't varied for this case.", "These are calculated steps on ideal slabs, and no forecast of whether or where a film grows, even where the methods agree. A rule that we built on such steps called 22 of 50 published cases of selective deposition rightly (44%), where always saying “no selectivity” gets 25."], "on_the_full_layer": {"the_layer_alone": {"room_above_the_roomiest_site_Å": 2.4, "work_function_eV": 2.6, "dipole_e_Å": 1.91}, "binding": {"doubts": ["Some of these results are doubtful; see the notes after them."], "value": {"quantity": "adsorption energy of the whole precursor, which is negative where it binds", "eV": {"r²SCAN+rVV10": -2.66, "optB88-vdW": -2.43, "rev-vdW-DF2": -2.16}, "agreement": "The slab's 3 methods with dispersion agree on the sign, and span 0.50 eV, or 19% of r²SCAN+rVV10's value."}, "held_by": "the charge that it has traded with the surface, with no bond or hydrogen bond, going by distances", "shortest_distances_Å": {"its Cl to an inhibitor's H": 2.53}, "height_of_its_Mo_above_the_undisturbed_layer's_highest_heavy_atom_Å": 1.6, "bader_charge_of_the_bound_molecule_e": -0.9, "notes_on_the_results": {"doubts": ["The bound precursor is partly or wholly an ion, with no bond to the face or the layer. Such ions repel, so this binding holds only for about one to a cell, and doesn't show that they would fill the sites. No hybrid checked that transfer of charge, which semilocal functionals tend to overstate.", "The search met a form of the layer that lies 0.50 eV below the one that it was given, and its energies count from that."]}}, "reactions": [{"sort": "scission of its Mo–Cl bond", "equation": "MoCl₅ → MoCl₄* + Cl*"}], "not_searched": ["No further reaction was searched, since in the learned potential the precursor reacts freely with the face itself."], "note_on_the_rates": "They have each molecule wait as the bound ion, whose coverage isn't known. For the gas meeting an empty site, which is an upper limit, the fastest has a log10 rate of 4.1 per site per second at 250 °C in r²SCAN+rVV10.", "rates": {"celsius": [250, 400, 550], "gas_pressure_Pa": 10, "log10_collisions_with_a_site_per_second": [4.1, 4.1, 4.0], "the_whole_molecule": {"vibrations": "estimated", "entropy_of_adsorption_J_per_mol_K_at_400_C_and_1_bar": -172, "desorption": {"log10_prefactor_per_second_at_400_C": 16.8, "arrhenius_activation_energy_eV_at_400_C": {"r²SCAN+rVV10": 2.51, "rev-vdW-DF2": 2.01, "optB88-vdW": 2.29}, "log10_rate_constant_per_second": {"r²SCAN+rVV10": [-7.4, -2.0, 1.5], "rev-vdW-DF2": [-2.6, 1.8, 4.5], "optB88-vdW": [-5.2, -0.3, 2.8], "spread": [4.8, 3.8, 3.0]}}, "log10_share_of_sites_taken_if_it_did_not_react": {"r²SCAN+rVV10": [0.0, 0.0, 0.0], "rev-vdW-DF2": [0.0, 0.0, -0.6], "optB88-vdW": [0.0, 0.0, 0.0], "spread": [0.0, 0.0, 0.6]}}, "reactions": [{"equation": "MoCl₅ → MoCl₄* + Cl*"}]}}, "on_the_layer_with_one_molecule_missing": {"the_layer_alone": {"room_above_the_roomiest_site_Å": 4.4, "work_function_eV": 2.97, "dipole_e_Å": 1.61}, "not_searched": ["No further reaction was searched, since in the learned potential the precursor reacts freely with the face itself."], "notes_on_the_results": {"doubts": ["No reaction with lasting products was found, which doesn't show that there is none."]}}, "run_times": ["annealing of the layer with the learned potential PET-MAD and D3(BJ), 2 runs (140 to 166 atoms): 434 to 1,449 s each on 16 vCPUs (AMD EPYC).", "search for the precursor's poses on the layer with the learned potential PET-MAD and D3(BJ), 2 runs (146 to 172 atoms): 675 to 846 s each on 16 vCPUs (AMD EPYC).", "search for the precursor's reaction in the layer with the learned potential PET-MAD and D3(BJ), 2 runs (146 to 172 atoms): 2,201 to 3,373 s each on 16 vCPUs (AMD EPYC).", "r²SCAN+rVV10 relaxation of a molecule in the DFT code, with the learned potential PET-MAD choosing the steps (6 atoms): 102 s on 8 vCPUs (AMD EPYC).", "r²SCAN+rVV10 single point of a molecule in the DFT code, with a search for lower electronic states (6 atoms): 49 s on 8 vCPUs (AMD EPYC).", "r²SCAN+rVV10 relaxation, with the learned potential PET-MAD choosing the steps, 8 runs (146 to 172 atoms): 679 to 2,121 s each on 32 vCPUs (AMD EPYC, Intel Xeon).", "anneals by molecular dynamics, and relaxations with a learned potential, and not DFT, 4 runs (146 to 172 atoms): 129 to 197 s each on one shared H100.", "r²SCAN+rVV10 relaxation, with the learned potential PET-MAD choosing the steps, 5 runs (140 to 166 atoms): 120 to 766 s each on 16 vCPUs (AMD EPYC, Intel Xeon).", "r²SCAN+rVV10 single point, with a search for lower electronic states, 3 runs (140 to 166 atoms): 882 to 5,895 s each on 16 vCPUs (AMD EPYC, Intel Xeon).", "r²SCAN+rVV10 single point, with a search for lower electronic states, 5 runs (146 to 172 atoms): 272 to 2,314 s each on 32 vCPUs (AMD EPYC, Intel Xeon).", "r²SCAN+rVV10 search for a saddle in the DFT code, with the learned potential PET-MAD choosing the steps, 2 runs (172 atoms): 2,296 to 8,387 s each on 32 vCPUs (AMD EPYC, Intel Xeon).", "rev-vdW-DF2 single point, with a search for lower electronic states, 3 runs (140 to 166 atoms): 393 to 1,384 s each on 16 vCPUs (AMD EPYC, Intel Xeon).", "optB88-vdW single point, with a search for lower electronic states, 3 runs (140 to 166 atoms): 449 to 1,615 s each on 16 vCPUs (AMD EPYC, Intel Xeon).", "rev-vdW-DF2 single point of a molecule in the DFT code, with a search for lower electronic states (6 atoms): 35 s on 8 vCPUs (AMD EPYC).", "optB88-vdW single point of a molecule in the DFT code, with a search for lower electronic states (6 atoms): 52 s on 8 vCPUs (AMD EPYC).", "rev-vdW-DF2 single point, with a search for lower electronic states, 5 runs (146 to 172 atoms): 192 to 765 s each on 32 vCPUs (AMD EPYC, Intel Xeon).", "optB88-vdW single point, with a search for lower electronic states, 5 runs (146 to 172 atoms): 222 to 799 s each on 32 vCPUs (AMD EPYC, Intel Xeon)."]}